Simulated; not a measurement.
{"formula": "C7H5CuN4S", "space_group": "P2_1/c", "property": "electric field gradients and quadrupole couplings", "method": {"name": "r²SCAN+rVV10", "program": "dft", "known_error": "In our tests on 74 crystals, 83 quadrupole couplings of various elements lay typically 10% from the measured ones, and within 25% four times in five, though small ones can be far off."}, "notes": ["The gradients are for atoms at rest. Vzz is the tensor's principal value of largest size. A coupling is the size of eQVzz/h, for the isotope's tabulated quadrupole moment Q (Stone, IAEA, INDC(NDS)-0833, 2021). A site's number counts its element's sites in the structure's order.", "Our tests had no ²H, and no ¹⁴N in a molecule. Where water or a CH₃, NH₃ or NH₄ group turns, a measured coupling is an average, and can be far smaller.", "The remaining notes are on the crystal's structure and ground state.", "r²SCAN+rVV10 puts Cu's and Ag's filled d levels too high, so such a compound's gap is typically 0.6 to 1.1 eV too narrow, and can close."], "caution": "Some of these results are doubtful; see the notes after them.", "values": {"sites": {"Cu": {"Vzz_1e21_V_per_m2": -6.71, "asymmetry": 0.24, "Vzz_axis": "towards a neighbouring N", "isotope": "63Cu", "quadrupole_coupling_size_MHz": 35.7, "highest_NQR_line_MHz": 18.0}, "C1": {"Vzz_1e21_V_per_m2": -1.64, "asymmetry": 0.2}, "C2": {"Vzz_1e21_V_per_m2": -3.1, "asymmetry": 0.51}, "C3": {"Vzz_1e21_V_per_m2": 3.03, "asymmetry": 0.26}, "C4": {"Vzz_1e21_V_per_m2": 2.78, "asymmetry": 0.24}, "C5": {"Vzz_1e21_V_per_m2": 2.94, "asymmetry": 0.1}, "C6": {"Vzz_1e21_V_per_m2": 2.84, "asymmetry": 0.15}, "C7": {"Vzz_1e21_V_per_m2": 2.86, "asymmetry": 0.14}, "N1": {"Vzz_1e21_V_per_m2": 6.58, "asymmetry": 0.74, "isotope": "14N", "quadrupole_coupling_size_MHz": 3.25, "highest_NQR_line_MHz": 3.04}, "N2": {"Vzz_1e21_V_per_m2": -7.11, "asymmetry": 0.72, "isotope": "14N", "quadrupole_coupling_size_MHz": 3.52, "highest_NQR_line_MHz": 3.27}, "N3": {"Vzz_1e21_V_per_m2": 8.14, "asymmetry": 0.92, "isotope": "14N", "quadrupole_coupling_size_MHz": 4.02, "highest_NQR_line_MHz": 3.94}, "N4": {"Vzz_1e21_V_per_m2": -6.55, "asymmetry": 0.48, "isotope": "14N", "quadrupole_coupling_size_MHz": 3.24, "highest_NQR_line_MHz": 2.82}, "H1": {"Vzz_1e21_V_per_m2": 2.78, "asymmetry": 0.08, "isotope": "2H", "quadrupole_coupling_size_MHz": 0.192, "highest_NQR_line_MHz": 0.148}, "H2": {"Vzz_1e21_V_per_m2": 2.86, "asymmetry": 0.07, "isotope": "2H", "quadrupole_coupling_size_MHz": 0.197, "highest_NQR_line_MHz": 0.151}, "H3": {"Vzz_1e21_V_per_m2": 2.89, "asymmetry": 0.06, "isotope": "2H", "quadrupole_coupling_size_MHz": 0.2, "highest_NQR_line_MHz": 0.153}, "H4": {"Vzz_1e21_V_per_m2": 2.88, "asymmetry": 0.05, "isotope": "2H", "quadrupole_coupling_size_MHz": 0.199, "highest_NQR_line_MHz": 0.152}, "H5": {"Vzz_1e21_V_per_m2": 2.89, "asymmetry": 0.06, "isotope": "2H", "quadrupole_coupling_size_MHz": 0.2, "highest_NQR_line_MHz": 0.153}, "S": {"Vzz_1e21_V_per_m2": 22.0, "asymmetry": 0.55, "isotope": "33S", "quadrupole_coupling_size_MHz": 36.9, "highest_NQR_line_MHz": 19.4}}}, "structure": {"cell": {"a": 17.023, "b": 6.369, "c": 7.262, "beta": 90.31}, "sites": [["Cu", "4e", 0.0486, 0.1022, 0.1846], ["C", "4e", 0.1231, 0.5096, 0.3236], ["C", "4e", 0.27, 0.5468, 0.2902], ["C", "4e", 0.2938, 0.1544, 0.7408], ["C", "4e", 0.3231, 0.6961, 0.355], ["C", "4e", 0.373, 0.2049, 0.7562], ["C", "4e", 0.4019, 0.6429, 0.3693], ["C", "4e", 0.427, 0.0572, 0.8195], ["N", "4e", 0.0647, 0.6453, 0.2857], ["N", "4e", 0.098, 0.6801, 0.7168], ["N", "4e", 0.1734, 0.6983, 0.7062], ["N", "4e", 0.1904, 0.6076, 0.2713], ["H", "4e", 0.2513, 0.2667, 0.6889], ["H", "4e", 0.3022, 0.6495, 0.8937], ["H", "4e", 0.3923, 0.1394, 0.2164], ["H", "4e", 0.4435, 0.7579, 0.4211], ["H", "4e", 0.4886, 0.0985, 0.8317], ["S", "4e", 0.1128, 0.2284, 0.9283]], "relaxed_in": "r²SCAN+rVV10", "starting_structure": "a measured one from the Crystallography Open Database"}, "ground_state": {"method": "r²SCAN+rVV10", "program": "dft", "energy_above_hull_meV_per_atom": 295, "magnetic_order": "none"}, "notes_on_the_results": {"notes": ["By Löwdin's projections, Cu's d orbitals hold 9.75 electrons, and dxy + dx²−y² − (dxz + dyz)/2 − dz² is −0.01, with z along the axis of Vzz. These counts move charge from anions to cations, so they compare only between sites with like neighbours, and to about 0.03 electron. A positive imbalance makes Vzz more positive, but uneven p orbitals, which aren't counted, often outweigh it.", "Where the asymmetry is near 1, Vzz's sign and axis say little.", "The remaining notes are on the crystal's structure and ground state.", "Its volume ends 7% smaller than in the measured structure from which it began. The calculation leaves out thermal and zero-point expansion."]}, "run_times": {"this_property": ["r²SCAN+rVV10 single point with electric field gradients (72 atoms, 50 k-points): 44 s on 16 vCPUs (AMD EPYC).", "r²SCAN+rVV10 single point (72 atoms, 50 k-points): 66 s on 16 vCPUs (AMD EPYC).", "Together these used 29 vCPU-minutes."]}}